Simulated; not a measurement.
{"material": "amorphous Sr₀.₇Ta₀.₃O₁.₄₅ on 4H-SiC", "family": "amorphous insulators on GaN and silicon carbide", "design": {"channel": "4H-SiC", "host": "Sr", "guest": "Ta", "share": 0.3, "nitrogen": 0}, "what": "one periodic stack of amorphous Sr₀.₇Ta₀.₃O₁.₄₅ and 4H-SiC(0001), with two interfaces", "formula": "Sr28Ta12C120H24O70Si120", "method": "Quenched from the melt with the learned potential PET-MAD, and partly relaxed in r²SCAN with the channel's inner planes held. The barriers use this stack's line-up, HSE06 edges for the channel, and dielectric-dependent PBE0 edges for the vibrating glass. The channel is two mirrored halves, whose backs are capped with hydrogen and face each other across a gap.", "check_against_measurements": {"summary": "Barriers for holes were compared with 18 photoemission values from three groups, mostly of simple oxides on GaN. A change of insulator within one group's values was 0.63 eV off, against 1.03 eV for predicting no change, but among the metal oxides alone it was hardly better than predicting no change. Barriers for electrons failed the same check (1.6 eV off, no better than no change), and oxynitrides, the interface's own dipole and the other properties are unchecked.", "properties": {"barrier for holes": {"bar": "missed, with an error in a change of 0.63 eV, where 0.5 was allowed and predicting no change gives 1.03", "least_change_taken_as_resolved": "0.65 eV"}}, "failed": {"barrier for electrons": "an error in a change of 1.63 eV, against a bar of 0.50 and 1.60 for predicting no change"}}, "known_limit": "Against 12 measured cases on GaN and SiC, ten of this method's conduction edges were within about 0.8 eV, as often high as low. MgO's was about 3 eV too low, and that of an oxide of Al and Ti 1.5 eV too high. So a change in the barrier for electrons between insulators was no better than predicting none.", "caveats": ["By our own rule, a cell is partly crystallised if its cations' strongest Bragg peak is over half a perfect crystal's. Glassy ones have 0.15 to 0.4 of it, and some lie between.", "The hybrid's gaps of these glasses can miss those of real films by about 2 eV either way. Silica's is 9.9 eV against a measured 8.9 (Afanas'ev and Stesmans, 2000), and MgO's barriers on GaN are 2.3 eV for holes and 0.1 for electrons, against a measured 1.2 and 2.8 (Supardan and colleagues, 2019)."], "quench_ps": 13.8, "partly_crystallised": false, "strongest_bragg_peak_of_the_cations": 0.209, "barriers_ev": {"electrons": -0.076, "holes": 2.435}, "r2scan_gap_at_one_k_point_ev": 1.573, "largest_force_left_ev_angstrom": 0.125, "structure_from_learned_potential": {"lattice_angstrom": [[9.228, 5.328, 0.0], [-9.228, 5.328, 0.0], [0.0, 0.0, 49.801]], "sites_fractional": [["Si", 0.9953, 0.4962, 0.55], ["Si", 0.162, 0.8305, 0.5516], ["Si", 0.9997, 0.0023, 0.5522], ["Si", 0.1663, 0.3378, 0.5497], ["Si", 0.3322, 0.6693, 0.5525], ["Si", 0.3342, 0.1696, 0.541], ["Si", 0.499, 0.5018, 0.5506], ["Si", 0.6685, 0.8355, 0.552], ["Si", 0.5046, 0.0068, 0.5527], ["Si", 0.6696, 0.3379, 0.5502], ["Si", 0.828, 0.663, 0.5522], ["Si", 0.84, 0.1702, 0.5502], ["C", 0.1657, 0.6672, 0.5382], ["C", 0.3333, 0.0002, 0.5384], ["C", 0.1655, 0.1681, 0.5374], ["C", 0.334, 0.5032, 0.5381], ["C", 0.5004, 0.8374, 0.5392], ["C", 0.502, 0.3366, 0.5368], ["C", 0.6653, 0.667, 0.5382], ["C", 0.8354, 0.001, 0.538], ["C", 0.6698, 0.17, 0.5385], ["C", 0.8317, 0.5023, 0.537], ["C", 0.9966, 0.8334, 0.5393], ["C", 0.0018, 0.3343, 0.5363], ["Si", 0.1664, 0.6665, 0.5004], ["Si", 0.3334, 0.9985, 0.4993], ["Si", 0.1649, 0.1665, 0.4989], ["Si", 0.3335, 0.5017, 0.5001], ["Si", 0.5003, 0.8341, 0.5008], ["Si", 0.5015, 0.3351, 0.4987], ["Si", 0.6666, 0.6671, 0.5003], ["Si", 0.8334, 0.9995, 0.5002], ["Si", 0.6678, 0.167, 0.5003], ["Si", 0.8333, 0.5008, 0.4998], ["Si", 0.9982, 0.8324, 0.5007], ["Si", 0.0002, 0.3338, 0.4993], ["C", 0.1667, 0.5, 0.4872], ["C", 0.3333, 0.8333, 0.4872], ["C", 0.1667, 1.0, 0.4872], ["C", 0.3333, 0.3333, 0.4872], ["C", 0.5, 0.6667, 0.4872], ["C", 0.5, 0.1667, 0.4872], ["C", 0.6667, 0.5, 0.4872], ["C", 0.8333, 0.8333, 0.4872], ["C", 0.6667, 1.0, 0.4872], ["C", 0.8333, 0.3333, 0.4872], ["C", 0.0, 0.6667, 0.4872], ["C", 0.0, 0.1667, 0.4872], ["Si", 0.1667, 0.5, 0.4492], ["Si", 0.3333, 0.8333, 0.4492], ["Si", 0.1667, 1.0, 0.4492], ["Si", 0.3333, 0.3333, 0.4492], ["Si", 0.5, 0.6667, 0.4492], ["Si", 0.5, 0.1667, 0.4492], ["Si", 0.6667, 0.5, 0.4492], ["Si", 0.8333, 0.8333, 0.4492], ["Si", 0.6667, 1.0, 0.4492], ["Si", 0.8333, 0.3333, 0.4492], ["Si", 0.0, 0.6667, 0.4492], ["Si", 0.0, 0.1667, 0.4492], ["C", 0.1667, 0.6667, 0.4365], ["C", 0.3333, 0.0, 0.4365], ["C", 0.1667, 0.1667, 0.4365], ["C", 0.3333, 0.5, 0.4365], ["C", 0.5, 0.8333, 0.4365], ["C", 0.5, 0.3333, 0.4365], ["C", 0.6667, 0.6667, 0.4365], ["C", 0.8333, 0.0, 0.4365], ["C", 0.6667, 0.1667, 0.4365], ["C", 0.8333, 0.5, 0.4365], ["C", 0.0, 0.8333, 0.4365], ["C", 0.0, 0.3333, 0.4365], ["Si", 0.1667, 0.6667, 0.3986], ["Si", 0.3333, 0.0, 0.3986], ["Si", 0.1667, 0.1667, 0.3986], ["Si", 0.3333, 0.5, 0.3986], ["Si", 0.5, 0.8333, 0.3986], ["Si", 0.5, 0.3333, 0.3986], ["Si", 0.6667, 0.6667, 0.3986], ["Si", 0.8333, 0.0, 0.3986], ["Si", 0.6667, 0.1667, 0.3986], ["Si", 0.8333, 0.5, 0.3986], ["Si", 0.0, 0.8333, 0.3986], ["Si", 0.0, 0.3333, 0.3986], ["C", 1.0, 0.5, 0.3861], ["C", 0.1667, 0.8333, 0.3861], ["C", 0.0, 0.0, 0.3861], ["C", 0.1667, 0.3333, 0.3861], ["C", 0.3333, 0.6667, 0.3861], ["C", 0.3333, 0.1667, 0.3861], ["C", 0.5, 0.5, 0.3861], ["C", 0.6667, 0.8333, 0.3861], ["C", 0.5, 1.0, 0.3861], ["C", 0.6667, 0.3333, 0.3861], ["C", 0.8333, 0.6667, 0.3861], ["C", 0.8333, 0.1667, 0.3861], ["Si", 1.0, 0.5, 0.348], ["Si", 0.1667, 0.8333, 0.348], ["Si", 0.0, 0.0, 0.348], ["Si", 0.1667, 0.3333, 0.348], ["Si", 0.3333, 0.6667, 0.348], ["Si", 0.3333, 0.1667, 0.348], ["Si", 0.5, 0.5, 0.348], ["Si", 0.6667, 0.8333, 0.348], ["Si", 0.5, 1.0, 0.348], ["Si", 0.6667, 0.3333, 0.348], ["Si", 0.8333, 0.6667, 0.348], ["Si", 0.8333, 0.1667, 0.348], ["C", 0.1667, 0.6667, 0.3354], ["C", 0.3333, 0.0, 0.3354], ["C", 0.1667, 0.1667, 0.3354], ["C", 0.3333, 0.5, 0.3354], ["C", 0.5, 0.8333, 0.3354], ["C", 0.5, 0.3333, 0.3354], ["C", 0.6667, 0.6667, 0.3354], ["C", 0.8333, 0.0, 0.3354], ["C", 0.6667, 0.1667, 0.3354], ["C", 0.8333, 0.5, 0.3354], ["C", 0.0, 0.8333, 0.3354], ["C", 0.0, 0.3333, 0.3354], ["H", 0.1667, 0.6667, 0.3139], ["H", 0.3333, 0.0, 0.3139], ["H", 0.1667, 0.1667, 0.3139], ["H", 0.3333, 0.5, 0.3139], ["H", 0.5, 0.8333, 0.3139], ["H", 0.5, 0.3333, 0.3139], ["H", 0.6667, 0.6667, 0.3139], ["H", 0.8333, 0.0, 0.3139], ["H", 0.6667, 0.1667, 0.3139], ["H", 0.8333, 0.5, 0.3139], ["H", 0.0, 0.8333, 0.3139], ["H", 0.0, 0.3333, 0.3139], ["Si", 0.9999, 0.5001, 0.0002], ["Si", 0.1721, 0.8341, 0.9976], ["Si", 0.9932, 0.9921, 0.9982], ["Si", 0.1646, 0.3319, 0.9985], ["Si", 0.335, 0.6694, 0.9984], ["Si", 0.3261, 0.1633, 0.997], ["Si", 0.4944, 0.4966, 0.0005], ["Si", 0.6631, 0.8432, 0.0013], ["Si", 0.5024, 0.0114, 0.9996], ["Si", 0.6667, 0.3364, 0.0005], ["Si", 0.8372, 0.6676, 0.0027], ["Si", 0.8368, 0.1715, 0.0002], ["C", 0.1676, 0.6665, 0.012], ["C", 0.3322, 0.0026, 0.012], ["C", 0.1615, 0.1633, 0.0114], ["C", 0.3322, 0.5004, 0.012], ["C", 0.4973, 0.8385, 0.0126], ["C", 0.4969, 0.3317, 0.0115], ["C", 0.6653, 0.67, 0.0116], ["C", 0.8324, 0.0028, 0.0124], ["C", 0.671, 0.1731, 0.013], ["C", 0.8328, 0.5001, 0.0134], ["C", 0.0031, 0.8328, 0.0125], ["C", 0.0014, 0.3351, 0.0129], ["Si", 0.1672, 0.667, 0.0499], ["Si", 0.3325, 0.0003, 0.0498], ["Si", 0.1656, 0.1656, 0.0495], ["Si", 0.3326, 0.4998, 0.0502], ["Si", 0.499, 0.8343, 0.0504], ["Si", 0.4987, 0.3322, 0.0502], ["Si", 0.666, 0.6674, 0.0505], ["Si", 0.8336, 0.0011, 0.0505], ["Si", 0.6675, 0.1679, 0.0506], ["Si", 0.8335, 0.4997, 0.0511], ["Si", 0.0018, 0.8339, 0.0504], ["Si", 0.0005, 0.3336, 0.0505], ["C", 0.1667, 0.5, 0.0631], ["C", 0.3333, 0.8333, 0.0631], ["C", 0.1667, 1.0, 0.0631], ["C", 0.3333, 0.3333, 0.0631], ["C", 0.5, 0.6667, 0.0631], ["C", 0.5, 0.1667, 0.0631], ["C", 0.6667, 0.5, 0.0631], ["C", 0.8333, 0.8333, 0.0631], ["C", 0.6667, 1.0, 0.0631], ["C", 0.8333, 0.3333, 0.0631], ["C", 0.0, 0.6667, 0.0631], ["C", 0.0, 0.1667, 0.0631], ["Si", 0.1667, 0.5, 0.1011], ["Si", 0.3333, 0.8333, 0.1011], ["Si", 0.1667, 1.0, 0.1011], ["Si", 0.3333, 0.3333, 0.1011], ["Si", 0.5, 0.6667, 0.1011], ["Si", 0.5, 0.1667, 0.1011], ["Si", 0.6667, 0.5, 0.1011], ["Si", 0.8333, 0.8333, 0.1011], ["Si", 0.6667, 1.0, 0.1011], ["Si", 0.8333, 0.3333, 0.1011], ["Si", 0.0, 0.6667, 0.1011], ["Si", 0.0, 0.1667, 0.1011], ["C", 0.1667, 0.6667, 0.1138], ["C", 0.3333, 0.0, 0.1138], ["C", 0.1667, 0.1667, 0.1138], ["C", 0.3333, 0.5, 0.1138], ["C", 0.5, 0.8333, 0.1138], ["C", 0.5, 0.3333, 0.1138], ["C", 0.6667, 0.6667, 0.1138], ["C", 0.8333, 0.0, 0.1138], ["C", 0.6667, 0.1667, 0.1138], ["C", 0.8333, 0.5, 0.1138], ["C", 0.0, 0.8333, 0.1138], ["C", 0.0, 0.3333, 0.1138], ["Si", 0.1667, 0.6667, 0.1517], ["Si", 0.3333, 0.0, 0.1517], ["Si", 0.1667, 0.1667, 0.1517], ["Si", 0.3333, 0.5, 0.1517], ["Si", 0.5, 0.8333, 0.1517], ["Si", 0.5, 0.3333, 0.1517], ["Si", 0.6667, 0.6667, 0.1517], ["Si", 0.8333, 0.0, 0.1517], ["Si", 0.6667, 0.1667, 0.1517], ["Si", 0.8333, 0.5, 0.1517], ["Si", 0.0, 0.8333, 0.1517], ["Si", 0.0, 0.3333, 0.1517], ["C", 1.0, 0.5, 0.1642], ["C", 0.1667, 0.8333, 0.1642], ["C", 0.0, 0.0, 0.1642], ["C", 0.1667, 0.3333, 0.1642], ["C", 0.3333, 0.6667, 0.1642], ["C", 0.3333, 0.1667, 0.1642], ["C", 0.5, 0.5, 0.1642], ["C", 0.6667, 0.8333, 0.1642], ["C", 0.5, 1.0, 0.1642], ["C", 0.6667, 0.3333, 0.1642], ["C", 0.8333, 0.6667, 0.1642], ["C", 0.8333, 0.1667, 0.1642], ["Si", 1.0, 0.5, 0.2022], ["Si", 0.1667, 0.8333, 0.2022], ["Si", 0.0, 0.0, 0.2022], ["Si", 0.1667, 0.3333, 0.2022], ["Si", 0.3333, 0.6667, 0.2022], ["Si", 0.3333, 0.1667, 0.2022], ["Si", 0.5, 0.5, 0.2022], ["Si", 0.6667, 0.8333, 0.2022], ["Si", 0.5, 1.0, 0.2022], ["Si", 0.6667, 0.3333, 0.2022], ["Si", 0.8333, 0.6667, 0.2022], ["Si", 0.8333, 0.1667, 0.2022], ["C", 0.1667, 0.6667, 0.2149], ["C", 0.3333, 0.0, 0.2149], ["C", 0.1667, 0.1667, 0.2149], ["C", 0.3333, 0.5, 0.2149], ["C", 0.5, 0.8333, 0.2149], ["C", 0.5, 0.3333, 0.2149], ["C", 0.6667, 0.6667, 0.2149], ["C", 0.8333, 0.0, 0.2149], ["C", 0.6667, 0.1667, 0.2149], ["C", 0.8333, 0.5, 0.2149], ["C", 0.0, 0.8333, 0.2149], ["C", 0.0, 0.3333, 0.2149], ["H", 0.1667, 0.6667, 0.2364], ["H", 0.3333, 0.0, 0.2364], ["H", 0.1667, 0.1667, 0.2364], ["H", 0.3333, 0.5, 0.2364], ["H", 0.5, 0.8333, 0.2364], ["H", 0.5, 0.3333, 0.2364], ["H", 0.6667, 0.6667, 0.2364], ["H", 0.8333, 0.0, 0.2364], ["H", 0.6667, 0.1667, 0.2364], ["H", 0.8333, 0.5, 0.2364], ["H", 0.0, 0.8333, 0.2364], ["H", 0.0, 0.3333, 0.2364], ["O", 0.0864, 0.7038, 0.6799], ["O", 0.0289, 0.3634, 0.6287], ["Sr", 0.8624, 0.2918, 0.8769], ["Sr", 0.2958, 0.3358, 0.7317], ["O", 0.9935, 0.2383, 0.7762], ["Sr", 0.1443, 0.8902, 0.7219], ["O", 0.5083, 0.5057, 0.966], ["Ta", 0.2876, 0.8357, 0.6651], ["O", 0.4905, 0.2772, 0.7061], ["O", 0.5112, 0.3557, 0.7619], ["O", 0.3906, 0.0897, 0.8889], ["Sr", 0.3282, 0.4897, 0.6164], ["O", 0.6464, 0.1885, 0.7431], ["O", 0.8597, 0.1762, 0.5825], ["O", 0.2446, 0.0601, 0.7582], ["O", 0.6908, 0.6753, 0.9196], ["O", 0.6773, 0.838, 0.5841], ["O", 0.4935, 0.7836, 0.8396], ["O", 0.8468, 0.0641, 0.6295], ["Sr", 0.3008, 0.6672, 0.7335], ["O", 0.0498, 0.5896, 0.8094], ["O", 0.3493, 0.3279, 0.8956], ["O", 0.1514, 0.8564, 0.8517], ["O", 0.2162, 0.9392, 0.6457], ["O", 0.8444, 0.1844, 0.9666], ["Sr", 0.7406, 0.1916, 0.7911], ["O", 0.3547, 0.4302, 0.8459], ["Sr", 0.8062, 0.6091, 0.6798], ["Sr", 0.9903, 0.0156, 0.7798], ["Ta", 0.2085, 0.9272, 0.8864], ["O", 0.3769, 0.5466, 0.7624], ["O", 0.3206, 0.1694, 0.9647], ["O", 0.4978, 0.4839, 0.5831], ["Sr", 0.5746, 0.6166, 0.874], ["O", 0.9803, 0.4889, 0.9676], ["O", 0.1661, 0.4438, 0.7117], ["O", 0.974, 0.4746, 0.5813], ["Sr", 0.0637, 0.6375, 0.6137], ["Sr", 0.4617, 0.2722, 0.8509], ["O", 0.9205, 0.4463, 0.9188], ["O", 0.8678, 0.8614, 0.6736], ["Ta", 0.6508, 0.3644, 0.7297], ["Sr", 0.0399, 0.4528, 0.6742], ["O", 0.7193, 0.9089, 0.7937], ["Sr", 0.6045, 0.0877, 0.6965], ["Sr", 0.4303, 0.877, 0.9363], ["O", 0.6919, 0.4797, 0.8584], ["O", 0.0641, 0.9331, 0.9053], ["Sr", 0.1051, 0.1376, 0.9356], ["Ta", 0.2309, 0.3941, 0.8775], ["Sr", 0.6318, 0.6458, 0.7672], ["Ta", 0.6714, 0.6808, 0.9552], ["Ta", 0.9342, 0.0066, 0.6991], ["Ta", 0.3871, 0.1883, 0.7822], ["Sr", 0.9352, 0.3115, 0.7355], ["Sr", 0.2935, 0.0767, 0.6033], ["Sr", 0.8934, 0.6849, 0.8405], ["O", 0.2182, 0.7759, 0.9029], ["Sr", 0.9962, 0.7093, 0.9339], ["O", 0.0657, 0.286, 0.9011], ["Sr", 0.4813, 0.2666, 0.9287], ["O", 0.6777, 0.1928, 0.9189], ["O", 0.1091, 0.6972, 0.7517], ["O", 0.5013, 0.3078, 0.6275], ["O", 0.745, 0.1023, 0.8387], ["O", 0.0184, 0.0255, 0.5851], ["O", 0.5031, 0.0256, 0.5851], ["O", 0.9639, 0.9602, 0.9667], ["O", 0.284, 0.6821, 0.6453], ["O", 0.8509, 0.1246, 0.6985], ["O", 0.6571, 0.3469, 0.5825], ["Sr", 0.516, 0.8529, 0.6145], ["O", 0.1631, 0.3269, 0.5821], ["O", 0.7924, 0.3858, 0.7026], ["O", 0.8031, 0.5024, 0.6333], ["O", 0.1655, 0.8403, 0.5838], ["O", 0.8267, 0.4377, 0.7652], ["O", 0.4859, 0.9851, 0.6538], ["O", 0.18, 0.8275, 0.9654], ["O", 0.6773, 0.349, 0.9664], ["O", 0.3545, 0.882, 0.7023], ["O", 0.1764, 0.2059, 0.6295], ["Ta", 0.0145, 0.1986, 0.6114], ["O", 0.5211, 0.0414, 0.9681], ["Sr", 0.245, 0.6829, 0.8519], ["Sr", 0.8441, 0.8424, 0.6187], ["O", 0.2679, 0.2215, 0.8035], ["O", 0.9117, 0.9207, 0.7325], ["O", 0.137, 0.1136, 0.6983], ["O", 0.8231, 0.656, 0.9688], ["O", 0.4969, 0.1473, 0.8053], ["Sr", 0.1717, 0.5062, 0.9354], ["Sr", 0.3301, 0.1906, 0.6648], ["Sr", 0.7343, 0.2364, 0.6157], ["O", 0.7025, 0.564, 0.727], ["O", 0.322, 0.5814, 0.8914], ["O", 0.8884, 0.7272, 0.7888], ["O", 0.3306, 0.6652, 0.585], ["O", 0.0972, 0.4169, 0.8521], ["Sr", 0.2011, 0.4121, 0.805], ["O", 0.1622, 0.3355, 0.9663], ["Ta", 0.8043, 0.3093, 0.9452], ["O", 0.6093, 0.6153, 0.6308], ["Ta", 0.6841, 0.909, 0.8307], ["Ta", 0.9706, 0.6153, 0.7786], ["Ta", 0.6442, 0.4835, 0.6115], ["O", 0.812, 0.6479, 0.5853], ["O", 0.3471, 0.6749, 0.9661], ["O", 0.7799, 0.8286, 0.8485], ["O", 0.654, 0.8392, 0.967]]}, "structure_after_r2scan": {"lattice_angstrom": [[9.228, 5.328, 0.0], [-9.228, 5.328, 0.0], [0.0, 0.0, 49.801]], "sites_fractional": [["Si", 0.9932, 0.4927, 0.5503], ["Si", 0.1608, 0.8283, 0.5517], ["Si", 0.9999, 0.9999, 0.5518], ["Si", 0.1668, 0.3358, 0.5497], ["Si", 0.3316, 0.6668, 0.5527], ["Si", 0.3337, 0.168, 0.5409], ["Si", 0.4991, 0.4998, 0.5503], ["Si", 0.6698, 0.8332, 0.5517], ["Si", 0.5049, 0.0045, 0.5526], ["Si", 0.6687, 0.3351, 0.5499], ["Si", 0.8275, 0.6608, 0.5517], ["Si", 0.8407, 0.1674, 0.5502], ["C", 0.1646, 0.6646, 0.5387], ["C", 0.333, 0.9986, 0.5387], ["C", 0.1653, 0.1663, 0.5373], ["C", 0.334, 0.5016, 0.5383], ["C", 0.5004, 0.8349, 0.5395], ["C", 0.5014, 0.3344, 0.5367], ["C", 0.6651, 0.665, 0.538], ["C", 0.8354, 0.9991, 0.5378], ["C", 0.6703, 0.1681, 0.5387], ["C", 0.8313, 0.5, 0.537], ["C", 0.9963, 0.8314, 0.5392], ["C", 0.0018, 0.3326, 0.5365], ["Si", 0.1658, 0.6658, 0.5006], ["Si", 0.3333, 0.9985, 0.4993], ["Si", 0.165, 0.1663, 0.4988], ["Si", 0.3335, 0.5015, 0.5002], ["Si", 0.5004, 0.8337, 0.5009], ["Si", 0.5014, 0.3347, 0.4985], ["Si", 0.6664, 0.6667, 0.5002], ["Si", 0.8335, 0.9991, 0.5002], ["Si", 0.6682, 0.1667, 0.5003], ["Si", 0.8333, 0.5002, 0.4998], ["Si", 0.9979, 0.8319, 0.5006], ["Si", 0.0004, 0.3336, 0.4995], ["C", 0.1667, 0.5, 0.4872], ["C", 0.3333, 0.8333, 0.4872], ["C", 0.1667, 1.0, 0.4872], ["C", 0.3333, 0.3333, 0.4872], ["C", 0.5, 0.6667, 0.4872], ["C", 0.5, 0.1667, 0.4872], ["C", 0.6667, 0.5, 0.4872], ["C", 0.8333, 0.8333, 0.4872], ["C", 0.6667, 1.0, 0.4872], ["C", 0.8333, 0.3333, 0.4872], ["C", 0.0, 0.6667, 0.4872], ["C", 0.0, 0.1667, 0.4872], ["Si", 0.1667, 0.5, 0.4492], ["Si", 0.3333, 0.8333, 0.4492], ["Si", 0.1667, 1.0, 0.4492], ["Si", 0.3333, 0.3333, 0.4492], ["Si", 0.5, 0.6667, 0.4492], ["Si", 0.5, 0.1667, 0.4492], ["Si", 0.6667, 0.5, 0.4492], ["Si", 0.8333, 0.8333, 0.4492], ["Si", 0.6667, 1.0, 0.4492], ["Si", 0.8333, 0.3333, 0.4492], ["Si", 0.0, 0.6667, 0.4492], ["Si", 0.0, 0.1667, 0.4492], ["C", 0.1667, 0.6667, 0.4365], ["C", 0.3333, 0.0, 0.4365], ["C", 0.1667, 0.1667, 0.4365], ["C", 0.3333, 0.5, 0.4365], ["C", 0.5, 0.8333, 0.4365], ["C", 0.5, 0.3333, 0.4365], ["C", 0.6667, 0.6667, 0.4365], ["C", 0.8333, 0.0, 0.4365], ["C", 0.6667, 0.1667, 0.4365], ["C", 0.8333, 0.5, 0.4365], ["C", 0.0, 0.8333, 0.4365], ["C", 0.0, 0.3333, 0.4365], ["Si", 0.1667, 0.6667, 0.3986], ["Si", 0.3333, 0.0, 0.3986], ["Si", 0.1667, 0.1667, 0.3986], ["Si", 0.3333, 0.5, 0.3986], ["Si", 0.5, 0.8333, 0.3986], ["Si", 0.5, 0.3333, 0.3986], ["Si", 0.6667, 0.6667, 0.3986], ["Si", 0.8333, 0.0, 0.3986], ["Si", 0.6667, 0.1667, 0.3986], ["Si", 0.8333, 0.5, 0.3986], ["Si", 0.0, 0.8333, 0.3986], ["Si", 0.0, 0.3333, 0.3986], ["C", 1.0, 0.5, 0.3861], ["C", 0.1667, 0.8333, 0.3861], ["C", 0.0, 0.0, 0.3861], ["C", 0.1667, 0.3333, 0.3861], ["C", 0.3333, 0.6667, 0.3861], ["C", 0.3333, 0.1667, 0.3861], ["C", 0.5, 0.5, 0.3861], ["C", 0.6667, 0.8333, 0.3861], ["C", 0.5, 1.0, 0.3861], ["C", 0.6667, 0.3333, 0.3861], ["C", 0.8333, 0.6667, 0.3861], ["C", 0.8333, 0.1667, 0.3861], ["Si", 1.0, 0.5, 0.348], ["Si", 0.1667, 0.8333, 0.348], ["Si", 0.0, 0.0, 0.348], ["Si", 0.1667, 0.3333, 0.348], ["Si", 0.3333, 0.6667, 0.348], ["Si", 0.3333, 0.1667, 0.348], ["Si", 0.5, 0.5, 0.348], ["Si", 0.6667, 0.8333, 0.348], ["Si", 0.5, 1.0, 0.348], ["Si", 0.6667, 0.3333, 0.348], ["Si", 0.8333, 0.6667, 0.348], ["Si", 0.8333, 0.1667, 0.348], ["C", 0.1667, 0.6667, 0.3354], ["C", 0.3333, 0.0, 0.3354], ["C", 0.1667, 0.1667, 0.3354], ["C", 0.3333, 0.5, 0.3354], ["C", 0.5, 0.8333, 0.3354], ["C", 0.5, 0.3333, 0.3354], ["C", 0.6667, 0.6667, 0.3354], ["C", 0.8333, 0.0, 0.3354], ["C", 0.6667, 0.1667, 0.3354], ["C", 0.8333, 0.5, 0.3354], ["C", 0.0, 0.8333, 0.3354], ["C", 0.0, 0.3333, 0.3354], ["H", 0.1667, 0.6667, 0.3139], ["H", 0.3333, 0.0, 0.3139], ["H", 0.1667, 0.1667, 0.3139], ["H", 0.3333, 0.5, 0.3139], ["H", 0.5, 0.8333, 0.3139], ["H", 0.5, 0.3333, 0.3139], ["H", 0.6667, 0.6667, 0.3139], ["H", 0.8333, 0.0, 0.3139], ["H", 0.6667, 0.1667, 0.3139], ["H", 0.8333, 0.5, 0.3139], ["H", 0.0, 0.8333, 0.3139], ["H", 0.0, 0.3333, 0.3139], ["Si", 0.0023, 0.4979, 0.0008], ["Si", 0.1695, 0.836, 0.999], ["Si", 0.983, 0.9817, 0.9996], ["Si", 0.1646, 0.3281, 0.9982], ["Si", 0.3326, 0.6685, 0.998], ["Si", 0.3277, 0.1639, 0.998], ["Si", 0.504, 0.5054, 0.9986], ["Si", 0.6598, 0.8416, 0.0026], ["Si", 0.4977, 0.0064, 0.9991], ["Si", 0.6693, 0.3336, 0.9998], ["Si", 0.8403, 0.6628, 0.0028], ["Si", 0.837, 0.168, 0.0016], ["C", 0.167, 0.6666, 0.012], ["C", 0.3329, 0.0031, 0.0126], ["C", 0.1579, 0.1578, 0.011], ["C", 0.3345, 0.4996, 0.0107], ["C", 0.4938, 0.836, 0.0128], ["C", 0.5007, 0.3351, 0.0104], ["C", 0.6708, 0.6724, 0.0119], ["C", 0.8301, 0.0002, 0.0137], ["C", 0.6686, 0.1685, 0.0125], ["C", 0.8337, 0.4958, 0.0134], ["C", 0.001, 0.8301, 0.0136], ["C", 0.003, 0.3333, 0.0132], ["Si", 0.1672, 0.6667, 0.05], ["Si", 0.333, 0.0004, 0.0501], ["Si", 0.1644, 0.1641, 0.0496], ["Si", 0.3333, 0.4996, 0.0495], ["Si", 0.498, 0.8339, 0.0505], ["Si", 0.4997, 0.3333, 0.0497], ["Si", 0.6673, 0.6679, 0.0506], ["Si", 0.8333, 0.0005, 0.0512], ["Si", 0.6667, 0.167, 0.0505], ["Si", 0.8335, 0.4988, 0.0511], ["Si", 0.0011, 0.8334, 0.0509], ["Si", 0.0011, 0.3335, 0.0507], ["C", 0.1667, 0.5, 0.0631], ["C", 0.3333, 0.8333, 0.0631], ["C", 0.1667, 1.0, 0.0631], ["C", 0.3333, 0.3333, 0.0631], ["C", 0.5, 0.6667, 0.0631], ["C", 0.5, 0.1667, 0.0631], ["C", 0.6667, 0.5, 0.0631], ["C", 0.8333, 0.8333, 0.0631], ["C", 0.6667, 1.0, 0.0631], ["C", 0.8333, 0.3333, 0.0631], ["C", 0.0, 0.6667, 0.0631], ["C", 0.0, 0.1667, 0.0631], ["Si", 0.1667, 0.5, 0.1011], ["Si", 0.3333, 0.8333, 0.1011], ["Si", 0.1667, 1.0, 0.1011], ["Si", 0.3333, 0.3333, 0.1011], ["Si", 0.5, 0.6667, 0.1011], ["Si", 0.5, 0.1667, 0.1011], ["Si", 0.6667, 0.5, 0.1011], ["Si", 0.8333, 0.8333, 0.1011], ["Si", 0.6667, 1.0, 0.1011], ["Si", 0.8333, 0.3333, 0.1011], ["Si", 0.0, 0.6667, 0.1011], ["Si", 0.0, 0.1667, 0.1011], ["C", 0.1667, 0.6667, 0.1138], ["C", 0.3333, 0.0, 0.1138], ["C", 0.1667, 0.1667, 0.1138], ["C", 0.3333, 0.5, 0.1138], ["C", 0.5, 0.8333, 0.1138], ["C", 0.5, 0.3333, 0.1138], ["C", 0.6667, 0.6667, 0.1138], ["C", 0.8333, 0.0, 0.1138], ["C", 0.6667, 0.1667, 0.1138], ["C", 0.8333, 0.5, 0.1138], ["C", 0.0, 0.8333, 0.1138], ["C", 0.0, 0.3333, 0.1138], ["Si", 0.1667, 0.6667, 0.1517], ["Si", 0.3333, 0.0, 0.1517], ["Si", 0.1667, 0.1667, 0.1517], ["Si", 0.3333, 0.5, 0.1517], ["Si", 0.5, 0.8333, 0.1517], ["Si", 0.5, 0.3333, 0.1517], ["Si", 0.6667, 0.6667, 0.1517], ["Si", 0.8333, 0.0, 0.1517], ["Si", 0.6667, 0.1667, 0.1517], ["Si", 0.8333, 0.5, 0.1517], ["Si", 0.0, 0.8333, 0.1517], ["Si", 0.0, 0.3333, 0.1517], ["C", 1.0, 0.5, 0.1642], ["C", 0.1667, 0.8333, 0.1642], ["C", 0.0, 0.0, 0.1642], ["C", 0.1667, 0.3333, 0.1642], ["C", 0.3333, 0.6667, 0.1642], ["C", 0.3333, 0.1667, 0.1642], ["C", 0.5, 0.5, 0.1642], ["C", 0.6667, 0.8333, 0.1642], ["C", 0.5, 1.0, 0.1642], ["C", 0.6667, 0.3333, 0.1642], ["C", 0.8333, 0.6667, 0.1642], ["C", 0.8333, 0.1667, 0.1642], ["Si", 1.0, 0.5, 0.2022], ["Si", 0.1667, 0.8333, 0.2022], ["Si", 0.0, 0.0, 0.2022], ["Si", 0.1667, 0.3333, 0.2022], ["Si", 0.3333, 0.6667, 0.2022], ["Si", 0.3333, 0.1667, 0.2022], ["Si", 0.5, 0.5, 0.2022], ["Si", 0.6667, 0.8333, 0.2022], ["Si", 0.5, 1.0, 0.2022], ["Si", 0.6667, 0.3333, 0.2022], ["Si", 0.8333, 0.6667, 0.2022], ["Si", 0.8333, 0.1667, 0.2022], ["C", 0.1667, 0.6667, 0.2149], ["C", 0.3333, 0.0, 0.2149], ["C", 0.1667, 0.1667, 0.2149], ["C", 0.3333, 0.5, 0.2149], ["C", 0.5, 0.8333, 0.2149], ["C", 0.5, 0.3333, 0.2149], ["C", 0.6667, 0.6667, 0.2149], ["C", 0.8333, 0.0, 0.2149], ["C", 0.6667, 0.1667, 0.2149], ["C", 0.8333, 0.5, 0.2149], ["C", 0.0, 0.8333, 0.2149], ["C", 0.0, 0.3333, 0.2149], ["H", 0.1667, 0.6667, 0.2364], ["H", 0.3333, 0.0, 0.2364], ["H", 0.1667, 0.1667, 0.2364], ["H", 0.3333, 0.5, 0.2364], ["H", 0.5, 0.8333, 0.2364], ["H", 0.5, 0.3333, 0.2364], ["H", 0.6667, 0.6667, 0.2364], ["H", 0.8333, 0.0, 0.2364], ["H", 0.6667, 0.1667, 0.2364], ["H", 0.8333, 0.5, 0.2364], ["H", 0.0, 0.8333, 0.2364], ["H", 0.0, 0.3333, 0.2364], ["O", 0.0944, 0.688, 0.6804], ["O", 0.0345, 0.3559, 0.6285], ["Sr", 0.8894, 0.2472, 0.8792], ["Sr", 0.307, 0.313, 0.733], ["O", 0.9958, 0.2066, 0.7759], ["Sr", 0.1455, 0.8491, 0.7222], ["O", 0.5425, 0.5431, 0.9654], ["Ta", 0.2991, 0.8209, 0.6656], ["O", 0.4996, 0.2585, 0.7058], ["O", 0.5121, 0.3167, 0.7621], ["O", 0.4272, 0.0492, 0.8908], ["Sr", 0.3315, 0.4834, 0.6159], ["O", 0.6561, 0.165, 0.7435], ["O", 0.8628, 0.1697, 0.5826], ["O", 0.2744, 0.9974, 0.759], ["O", 0.7153, 0.7242, 0.9199], ["O", 0.6831, 0.8344, 0.5838], ["O", 0.5089, 0.7439, 0.8423], ["O", 0.8539, 0.0558, 0.6298], ["Sr", 0.3239, 0.6506, 0.7358], ["O", 0.0675, 0.5632, 0.8109], ["O", 0.3823, 0.2935, 0.8952], ["O", 0.1769, 0.8203, 0.8545], ["O", 0.2309, 0.9283, 0.6464], ["O", 0.8482, 0.1707, 0.968], ["Sr", 0.7485, 0.1584, 0.7911], ["O", 0.3658, 0.3694, 0.8444], ["Sr", 0.8173, 0.5905, 0.6796], ["Sr", 0.9929, 0.9821, 0.7797], ["Ta", 0.2412, 0.8931, 0.8889], ["O", 0.3857, 0.5161, 0.7648], ["O", 0.3223, 0.1694, 0.9657], ["O", 0.4991, 0.4811, 0.5829], ["Sr", 0.5984, 0.5967, 0.8763], ["O", 0.9893, 0.4814, 0.9678], ["O", 0.1873, 0.43, 0.7127], ["O", 0.9667, 0.4667, 0.5817], ["Sr", 0.0806, 0.6339, 0.6128], ["Sr", 0.502, 0.245, 0.8543], ["O", 0.9517, 0.4217, 0.9181], ["O", 0.879, 0.8426, 0.6743], ["Ta", 0.6568, 0.3373, 0.7296], ["Sr", 0.0651, 0.4456, 0.6743], ["O", 0.7229, 0.875, 0.7943], ["Sr", 0.619, 0.0627, 0.6967], ["Sr", 0.4934, 0.8756, 0.9351], ["O", 0.7159, 0.4706, 0.8592], ["O", 0.1026, 0.9093, 0.9077], ["Sr", 0.1101, 0.1033, 0.9386], ["Ta", 0.2564, 0.3484, 0.8771], ["Sr", 0.6371, 0.6014, 0.7714], ["Ta", 0.7197, 0.7237, 0.956], ["Ta", 0.9494, 0.9858, 0.7001], ["Ta", 0.3936, 0.1446, 0.782], ["Sr", 0.9522, 0.3007, 0.7361], ["Sr", 0.3043, 0.0715, 0.6029], ["Sr", 0.9206, 0.6707, 0.8418], ["O", 0.2497, 0.7419, 0.9057], ["Sr", 0.0212, 0.6818, 0.9364], ["O", 0.0915, 0.2384, 0.9001], ["Sr", 0.4859, 0.2101, 0.9321], ["O", 0.7038, 0.171, 0.9204], ["O", 0.1116, 0.6507, 0.7516], ["O", 0.5082, 0.3072, 0.628], ["O", 0.7525, 0.07, 0.8397], ["O", 0.02, 0.0225, 0.5848], ["O", 0.5031, 0.0209, 0.5852], ["O", 0.9242, 0.9253, 0.968], ["O", 0.2914, 0.6647, 0.6462], ["O", 0.8637, 0.1011, 0.7021], ["O", 0.6542, 0.3421, 0.5824], ["Sr", 0.5255, 0.8511, 0.6136], ["O", 0.1652, 0.3235, 0.5821], ["O", 0.8029, 0.3649, 0.7033], ["O", 0.81, 0.5059, 0.6323], ["O", 0.1633, 0.8375, 0.584], ["O", 0.8332, 0.4074, 0.769], ["O", 0.4957, 0.9658, 0.6551], ["O", 0.1665, 0.8409, 0.9671], ["O", 0.6906, 0.3391, 0.9654], ["O", 0.3646, 0.8566, 0.7028], ["O", 0.1801, 0.1953, 0.6295], ["Ta", 0.019, 0.1886, 0.6109], ["O", 0.5046, 0.0279, 0.967], ["Sr", 0.2569, 0.6389, 0.8536], ["Sr", 0.851, 0.8345, 0.6181], ["O", 0.2516, 0.1685, 0.7977], ["O", 0.9297, 0.8939, 0.7327], ["O", 0.152, 0.0948, 0.6998], ["O", 0.8366, 0.6471, 0.969], ["O", 0.5065, 0.121, 0.8075], ["Sr", 0.2052, 0.4938, 0.9339], ["Sr", 0.3364, 0.1778, 0.6646], ["Sr", 0.7557, 0.2513, 0.6142], ["O", 0.7115, 0.5372, 0.7298], ["O", 0.3455, 0.5375, 0.8902], ["O", 0.9066, 0.7023, 0.7903], ["O", 0.3282, 0.6621, 0.5855], ["O", 0.1187, 0.3762, 0.8527], ["Sr", 0.2092, 0.371, 0.8055], ["O", 0.1567, 0.3185, 0.9659], ["Ta", 0.8269, 0.302, 0.946], ["O", 0.611, 0.6133, 0.6302], ["Ta", 0.694, 0.878, 0.8314], ["Ta", 0.9836, 0.5852, 0.7803], ["Ta", 0.6465, 0.4823, 0.6108], ["O", 0.8102, 0.6432, 0.5847], ["O", 0.3394, 0.6773, 0.9655], ["O", 0.8028, 0.8117, 0.8486], ["O", 0.6484, 0.8441, 0.9687]]}, "definitions": "The barrier for holes is the channel's valence edge less the insulator's, and that for electrons is the insulator's conduction edge less the channel's. By our own rule, the glass's valence edge passes over one filled level for every 20 anions, which in oxides usually puts it 0.2 to 0.7 eV under the highest, and with nitrogen can put it further. Its conduction edge passes over up to as many empty levels that are spread over fewer than ten atoms.", "run_times": ["r²SCAN and HSE06 on the channel's crystal (8 atoms): 8 s on 16 vCPUs (Intel Xeon).", "melt, quench and vibrations of the glass with PET-MAD, 6 runs (98 atoms): 1,728 to 2,597 s each on 4 vCPUs (AMD EPYC).", "r²SCAN relaxation of the glass in the DFT code, 6 runs (98 atoms): 330 to 1,029 s each on 16 vCPUs (AMD EPYC, Intel Xeon).", "levels of the glass in the DFT code, once with HSE06 and twice with dielectric-dependent PBE0, 6 runs (98 atoms): 235 to 674 s each on 16 vCPUs (AMD EPYC, Intel Xeon).", "melt and quench of the insulator on the channel with PET-MAD, 10 runs (278 atoms): 995 to 1,863 s each on 16 vCPUs (AMD EPYC).", "r²SCAN relaxation of the stack in the DFT code, 10 runs (374 atoms): 281 to 1,014 s each on 16 vCPUs (AMD EPYC, Intel Xeon)."]}